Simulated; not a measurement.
{"material": "amorphous As₁₆Te₅₈Se₂₆", "family": "selector and phase-change alloys", "design": {"base": "Te", "second": "Se", "second_percent": 26, "third": "As", "third_percent": 16, "fourth": null, "fourth_percent": 0}, "nominal_atomic_percent": {"As": 16.0, "Se": 26.0, "Te": 58.0}, "method": "One cell of this glass. A learned potential (a NEP) made a melt of about 100 atoms at 1400 K. The DFT code then cooled it on r²SCAN+rVV10's own forces, from 1200 to 300 K at 14 K/ps under 0.3 GPa, at Γ, with large-core PAW datasets, a cutoff of 300 eV, a smearing of 0.15 eV, steps of 10 fs and a loose convergence of the electrons. It then relaxed the atoms and the volume at 0 K, with its usual datasets. One cell's values scatter about the glass's. The load was chosen to bring six trial glasses near their measured densities when a learned potential cooled them. So fast a quench leaves more disorder than a real glass has, and the composition may really crystallise or unmix. The DFT code calculated the cells in r²SCAN+rVV10 at Γ, without spin. A cell counts as relaxed if no force is over 0.15 eV/Å. A learned potential proposes how the ions follow a strain or a field, and directions in which it slides are pinned. That can leave one cell's modulus a fifth too high. The moduli are Voigt's averages, an upper bound. Neighbours are counted within 0.4 Å of the sum of their covalent radii but not across four-membered rings, and their means are over the atoms. The mean bond length averages each kind of bond's median. The formation energy is from the elements' crystals, in the same build and at the same cutoff but on their own k-meshes, with no correction. The electrons' responses are plain r²SCAN's. ε∞ and the Born charges are by perturbation theory, on a shifted 2×2×2 mesh. The spectrum is the DFT code's, of independent electrons on a 2×2×2 mesh, with the empty bands raised by HSE06's shift. Tauc's line is fitted where α is 100,000 to 400,000 per cm. The index is at 1550 nm, from that spectrum alone. The index leaves out the defects' absorption, below the Tauc gap or under 0.25 eV in r²SCAN. From that cut up to the foot of the range of Tauc's fit, or to 0.2 eV above the cut if that is higher, ε₂ is capped by a curve of Tauc's form, (1 − cut/E)², which is scaled to meet the spectrum there, so that ε₂ falls to zero with no step. That shape is a choice. The cut, and the share of ε₂ that the cap keeps, are the whole glass's. A nearly gapless cell's index can be a fifth from the others'. In plain r²SCAN this cell's gap is 0.60 eV at Γ, but 0.43 eV on the spectrum's mesh, so a gap at Γ overstates its band gap.", "check_against_measurements": "None of these values has been checked against measurements.", "atoms_in_the_cell": {"As": 16, "Se": 26, "Te": 58}, "density_g_per_cm3": 5.253, "youngs_modulus_gpa": null, "mean_coordination": 2.28, "mean_bond_length_angstrom": 2.634, "formation_energy_ev_per_atom": 0.066, "static_dielectric_constant": 23.251, "refractive_index": 3.893, "tauc_gap_ev": 0.848, "bulk_modulus_gpa": null, "shear_modulus_gpa": null, "electronic_dielectric_constant": 14.101, "hse06_gap_between_levels_at_gamma_ev": 0.813, "failures": [], "structure_relaxed_by_dft": {"cubic_cell_side_angstrom": 14.988, "positions_angstrom": {"As": [[1.094, 7.321, 2.653], [2.933, 13.131, 13.724], [12.235, 0.925, 6.482], [2.927, 12.4, 9.428], [0.318, 6.173, 12.864], [6.225, 11.766, 5.249], [14.165, 4.556, 6.757], [10.431, 10.224, 4.17], [8.763, 14.857, 5.966], [7.993, 4.979, 2.273], [11.661, 5.648, 1.235], [7.971, 12.35, 3.569], [11.704, 12.916, 11.042], [8.908, 7.37, 6.07], [13.854, 11.586, 8.423], [8.916, 12.078, 13.467]], "Se": [[14.446, 5.873, 3.515], [10.494, 9.165, 6.344], [11.978, 6.963, 8.51], [6.784, 8.254, 6.841], [2.847, 7.527, 4.466], [11.883, 8.91, 2.71], [3.78, 9.115, 7.75], [9.284, 13.032, 11.286], [5.27, 10.218, 14.02], [7.77, 14.861, 3.783], [1.715, 13.068, 7.482], [13.388, 3.143, 12.842], [12.208, 3.292, 1.416], [4.496, 13.421, 5.011], [2.186, 11.338, 4.573], [2.344, 5.634, 1.392], [8.209, 9.5, 3.615], [2.713, 6.462, 12.702], [7.4, 6.526, 0.602], [5.097, 14.057, 13.38], [14.789, 11.003, 11.934], [14.781, 13.842, 8.648], [6.638, 12.36, 1.562], [4.716, 11.197, 8.366], [0.426, 2.591, 9.26], [12.396, 0.21, 10.438]], "Te": [[3.079, 8.035, 9.982], [0.424, 9.537, 5.295], [7.804, 12.653, 7.082], [1.312, 9.942, 13.82], [6.136, 3.069, 9.658], [14.688, 0.36, 5.314], [11.494, 11.423, 14.033], [6.968, 2.564, 14.485], [3.205, 13.886, 1.378], [5.423, 0.761, 5.598], [10.258, 8.879, 11.396], [5.728, 4.156, 5.875], [12.049, 5.244, 12.363], [10.612, 1.125, 8.914], [10.492, 2.088, 2.836], [3.672, 1.207, 7.756], [5.961, 11.875, 12.206], [11.074, 3.042, 5.339], [11.277, 11.872, 8.727], [10.432, 8.534, 14.089], [5.026, 4.33, 13.573], [11.476, 12.684, 1.511], [10.492, 0.94, 13.558], [13.043, 6.815, 6.059], [8.154, 4.086, 11.229], [13.458, 11.42, 5.809], [5.915, 5.759, 3.662], [8.724, 14.282, 14.952], [9.517, 6.016, 8.274], [1.527, 0.005, 12.607], [2.658, 10.627, 2.165], [4.148, 2.555, 11.702], [13.85, 8.859, 10.977], [11.141, 13.962, 5.196], [0.516, 8.403, 8.834], [13.514, 4.488, 9.246], [14.595, 8.014, 14.641], [2.552, 3.422, 5.091], [4.622, 14.471, 9.671], [14.255, 14.199, 13.953], [6.235, 6.14, 8.17], [3.613, 7.391, 0.037], [7.659, 9.529, 10.543], [13.475, 10.928, 2.338], [2.304, 4.313, 9.423], [10.193, 6.121, 3.32], [6.237, 7.278, 11.074], [4.591, 8.696, 2.949], [9.811, 5.555, 14.219], [8.747, 1.323, 11.44], [0.676, 13.837, 2.88], [0.196, 4.114, 14.509], [14.585, 0.819, 1.233], [3.086, 1.654, 1.041], [14.965, 2.803, 4.03], [5.675, 1.98, 1.87], [7.122, 9.844, 0.967], [1.732, 5.464, 6.92]]}}, "notes_on_the_results": {"why_null": "Values of youngs_modulus_gpa, bulk_modulus_gpa and shear_modulus_gpa that aren't known to be sound are left out."}, "run_times": ["melt and quench on a learned NEP in LAMMPS, and an anneal on PET-MAD-S 1.6, of which only 4 hot melts are used here, 6 runs (100 atoms): 1,124 to 1,530 s each on 4 vCPUs (AMD EPYC).", "r²SCAN+rVV10 dynamics in the DFT code, for one of a quench's four stages, 16 runs (100 atoms): 191 to 358 s each on one H100.", "r²SCAN+rVV10 relaxation, 4 runs (100 atoms): 614 to 1,235 s each on 8 vCPUs (Intel Xeon).", "r²SCAN optical spectrum and HSE06 levels in the DFT code, 4 runs (100 atoms): 185 to 362 s each on 16 vCPUs (AMD EPYC, Intel Xeon).", "r²SCAN+rVV10 elastic constants in the DFT code, with the ions' moves proposed by the learned potential PET-MAD-S 1.6, 4 runs (100 atoms): 264 to 507 s each on 16 vCPUs (AMD EPYC, Intel Xeon).", "r²SCAN response to a field in the DFT code, 4 runs (100 atoms): 25 to 37 s each on one H100.", "r²SCAN+rVV10 force constants in the DFT code, along moves proposed by the learned potential PET-MAD-S 1.6, 4 runs (100 atoms): 173 to 341 s each on 16 vCPUs (AMD EPYC, Intel Xeon)."]}